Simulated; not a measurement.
{"formula": "Sr2ZnMoN4", "space_group": "Pmmn", "property": "Raman spectrum", "method": {"name": "harmonic modes at Γ, from force constants, Born charges and Raman tensors by perturbation theory in r²SCAN, with Placzek's formula for a powder's areas at 532 nm and 300 K, off resonance", "program": "The DFT code, with our own scripts for the modes, their symmetries and their areas", "known_error": "In our tests on 40 insulators, half of 110 measured Raman lines were met within 1.4%, and nine in ten within 7%; the line of largest area was the one that is measured strongest in 8 of 10 crystals (whose spectra we took from memory), and no efficiency was set against a measured one."}, "notes": ["Strongest means of largest area. Widths aren't calculated, and a narrow line may stand taller.", "Only a few kinds of bond are examined in naming a mode's motion, so it may also stretch others.", "Wavevectors q are in the reciprocal axes of the conventional cell.", "The remaining notes are on the crystal's structure and ground state.", "The gap in r²SCAN is typically 20 to 30% too narrow, by our tests."], "caution": "Some of these results are doubtful; see the notes after them.", "structure": {"origin_choice": 2, "cell": {"a": 5.843, "b": 6.991, "c": 6.164}, "sites": [["Sr", "4e", 0.25, 0.0002, 0.2409], ["Zn", "2a", 0.25, 0.25, 0.7851], ["Mo", "2b", 0.25, 0.75, 0.8017], ["N", "4e", 0.25, 0.5183, 0.6475], ["N", "4f", 0.5026, 0.25, 0.0133]], "relaxed_in": "r²SCAN", "starting_structure": "a calculated one from the Alexandria database"}, "values": {"lines_allowed_by_symmetry": 24, "strongest_line_cm-1": 916, "strongest_line_percent_of_area": 34, "strongest_line_efficiency_1e-9_per_cm_per_sr": 750, "total_efficiency_1e-9_per_cm_per_sr": 2200, "lines": [{"frequency_cm-1": 86, "symmetry": "B1g", "area_percent_of_strongest": 34, "kinetic_energy_and_motion": "Sr 92%"}, {"frequency_cm-1": 89, "symmetry": "B2g", "area_percent_of_strongest": 12, "kinetic_energy_and_motion": "Sr 89%"}, {"frequency_cm-1": 104, "symmetry": "B3g", "area_percent_of_strongest": 6, "kinetic_energy_and_motion": "Sr 69%"}, {"frequency_cm-1": 125, "symmetry": "B3g", "area_percent_of_strongest": 6, "kinetic_energy_and_motion": "Sr 43%, Zn 39%"}, {"frequency_cm-1": 130, "symmetry": "Ag", "area_percent_of_strongest": 5, "kinetic_energy_and_motion": "Sr 74%, Mo 20%"}, {"frequency_cm-1": 144, "symmetry": "Ag", "area_percent_of_strongest": 2, "kinetic_energy_and_motion": "Zn 63%, Sr 20%"}, {"frequency_cm-1": 148, "symmetry": "B2g", "area_percent_of_strongest": "<1", "kinetic_energy_and_motion": "Zn 52%, Mo 26%, N 21%"}, {"frequency_cm-1": 153, "symmetry": "B3g", "area_percent_of_strongest": "<1", "kinetic_energy_and_motion": "Sr 85%"}, {"frequency_cm-1": 182, "symmetry": "Ag", "area_percent_of_strongest": 3, "kinetic_energy_and_motion": "Sr 80%, Zn 18%"}, {"frequency_cm-1": 200, "symmetry": "B2g", "area_percent_of_strongest": "<1", "kinetic_energy_and_motion": "Zn 38%, N 31%, Mo 27%"}, {"frequency_cm-1": 204, "symmetry": "B3g", "area_percent_of_strongest": 2, "kinetic_energy_and_motion": "Mo 53%, Zn 23%, N 21%"}, {"frequency_cm-1": 239, "symmetry": "Ag", "area_percent_of_strongest": 10, "kinetic_energy_and_motion": "Mo 42%, Sr 26%, N 17%"}, {"frequency_cm-1": 245, "symmetry": "B2g", "area_percent_of_strongest": "<1", "kinetic_energy_and_motion": "N 87%"}, {"frequency_cm-1": 246, "symmetry": "B1g", "area_percent_of_strongest": 1, "kinetic_energy_and_motion": "N 92%"}, {"frequency_cm-1": 336, "symmetry": "B3g", "area_percent_of_strongest": 4, "kinetic_energy_and_motion": "N 89%"}, {"frequency_cm-1": 361, "symmetry": "B2g", "area_percent_of_strongest": 2, "kinetic_energy_and_motion": "N 70%, Mo 23%"}, {"frequency_cm-1": 390, "symmetry": "B1g", "area_percent_of_strongest": 51, "kinetic_energy_and_motion": "N 100%"}, {"frequency_cm-1": 418, "symmetry": "Ag", "area_percent_of_strongest": 32, "kinetic_energy_and_motion": "N 94%"}, {"frequency_cm-1": 455, "symmetry": "B3g", "area_percent_of_strongest": 2, "kinetic_energy_and_motion": "N 96%"}, {"frequency_cm-1": 458, "symmetry": "Ag", "area_percent_of_strongest": 6, "kinetic_energy_and_motion": "N 94%"}, {"frequency_cm-1": 708, "symmetry": "B3g", "area_percent_of_strongest": "<1", "kinetic_energy_and_motion": "N 80%, Mo 20%; stretches Mo–N"}, {"frequency_cm-1": 747, "symmetry": "Ag", "area_percent_of_strongest": 12, "kinetic_energy_and_motion": "N 87%; stretches Mo–N"}, {"frequency_cm-1": 753, "symmetry": "B2g", "area_percent_of_strongest": "<1", "kinetic_energy_and_motion": "N 87%; stretches Mo–N"}, {"frequency_cm-1": 916, "symmetry": "Ag", "area_percent_of_strongest": 100, "kinetic_energy_and_motion": "N 98%; stretches Mo–N"}], "optical_modes_by_where_symmetry_allows_them": {"Raman": "8Ag + 3B1g + 6B2g + 7B3g", "infrared": "7B1u + 6B2u + 5B3u", "neither Raman nor infrared": "3Au"}, "mean_electronic_permittivity": 5.73}, "ground_state": {"method": "r²SCAN", "program": "dft", "energy_above_hull_meV_per_atom": 21, "magnetic_order": "none"}, "notes_on_the_results": {"notes": ["In the vibration at 916 cm⁻¹, with the largest move of an atom taken as 0.1 Å, the first-order changes of length include +0.05 to +0.10 Å for Mo–N (1.84 to 1.88 Å long, and changing most at 1.84), −0.10 to −0.03 Å for Zn–N (2.04 to 2.06 Å long) and −0.02 to +0.01 Å for Sr–N (2.51 to 3.00 Å long, and changing most at 2.51).", "For the three strongest lines, the sites with at least 15% of the kinetic energy are: N2 (78%) and N1 (21%) in the Ag line at 916 cm⁻¹; N2 (70%) and N1 (30%) in the B1g line at 390 cm⁻¹; Sr (92%) in the B1g line at 86 cm⁻¹. An element's sites are numbered in the structure's order.", "With a least direct gap of only 1.72 eV in r²SCAN, the Raman strengths are rough, and in our test a gap of 1.2 eV gave ZnO the wrong strongest line. They grow fast as a gap narrows, so any error in the gap shows in them, and a laser of 2.33 eV that is near the real gap, or above it, gives other strengths, by resonance.", "Its harmonic spectrum, by frozen waves, has a mode of 42i cm⁻¹ at q = (0, 0, 1/2), so the crystal may distort at 0 K, and all of this is for the undistorted structure."]}, "run_times": {"this_property": ["r²SCAN DFPT Γ-point phonons, permittivity and Born charges with their ground state (16 atoms, 72 k-points, further k-points of its own for the field's response): 61 s on 16 vCPUs (Intel Xeon).", "r²SCAN DFPT Γ-point phonons with their ground state (16 atoms, 240 k-points): 2.0 min on 16 vCPUs (Intel Xeon).", "r²SCAN DFPT Raman tensors and χ⁽²⁾ with their ground state (16 atoms, 4×4×4 k-mesh, 5×5×5 k-mesh for the density and further k-points of its own for the field's response): 2.2 min on 16 vCPUs (Intel Xeon).", "Together these used 84 vCPU-minutes."]}}